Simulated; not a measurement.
{"material": "amorphous Hf₄₂Si₃₄Al₂₄ oxide", "nominal_atomic_percent": {"Al": 8.33, "Hf": 14.58, "O": 65.28, "Si": 11.81}, "how_its_cells_were_made": "The learned potential PET-MAD-S 1.6 cooled 6 melts of about 100 atoms (starting temperature 3900 to 4500 K) at 85 to 99 K/ps, with its pressure corrected to DFT's, to 45% of their starting temperature, and then to 300 K in a few ps. VASP, in r²SCAN+rVV10 without spin, then relaxed each glass's atoms and volume at 0 K. Springs kept the hot anions from pairing. So fast a quench leaves more disorder than a real glass has, and the composition may really crystallise or unmix.", "cell": "Number 5 of 6. One cell's values scatter about the glass's.", "atoms_in_the_cell": {"Al": 8, "Hf": 15, "O": 66, "Si": 12}, "structure": {"method": "A learned potential's quench, last relaxed in r²SCAN+rVV10 by our DFT code.", "cubic_cell_side_angstrom": 10.749, "positions_angstrom": {"Al": [[4.28, 3.74, 3.68], [10.69, 5.13, 7.53], [3.75, 9.91, 0.31], [7.16, 2.35, 4.07], [1.1, 7.61, 7.22], [4.18, 7.62, 8.95], [5.2, 0.37, 8.79], [9.95, 6.38, 9.83]], "Hf": [[5.3, 6.92, 4.84], [0.81, 6.42, 2.2], [7.08, 10.34, 4.79], [2.57, 2.71, 0.88], [9.83, 10.7, 7.56], [2.06, 2.37, 8.29], [8.73, 5.34, 3.51], [4.57, 1.13, 6.17], [8.18, 2.01, 10.32], [2.15, 9.97, 8.5], [2.62, 4.63, 6.09], [4.51, 0.71, 2.94], [4.34, 6.84, 1.36], [10.21, 8.85, 4.46], [1.52, 9.99, 1.83]], "O": [[1.86, 9.95, 10.47], [6.59, 8.47, 5.65], [10.7, 4.64, 3.13], [1.17, 6.04, 6.27], [3.26, 3.5, 9.78], [3.16, 0.64, 1.21], [9.75, 7.0, 3.68], [3.56, 5.18, 7.71], [0.93, 0.82, 7.86], [8.97, 1.52, 3.5], [3.68, 8.03, 5.0], [7.8, 5.1, 1.86], [3.48, 0.89, 8.64], [6.53, 0.93, 3.15], [10.69, 6.74, 8.29], [5.15, 7.5, 7.46], [1.23, 4.36, 0.85], [1.28, 2.26, 2.37], [6.42, 0.51, 10.03], [7.8, 3.12, 8.77], [8.53, 9.72, 3.29], [3.04, 10.38, 6.3], [5.36, 10.17, 1.32], [1.07, 3.8, 7.34], [6.78, 1.4, 5.57], [10.73, 6.83, 0.55], [3.22, 2.67, 6.61], [3.24, 8.59, 1.31], [6.16, 3.65, 3.25], [1.02, 2.36, 10.11], [4.38, 2.11, 4.46], [0.37, 9.17, 7.84], [5.58, 4.44, 9.14], [5.72, 10.25, 7.3], [4.39, 5.09, 4.91], [5.51, 7.22, 2.97], [0.81, 8.42, 2.77], [2.74, 6.15, 2.24], [5.56, 1.98, 7.92], [5.64, 7.45, 10.22], [0.34, 2.7, 4.76], [7.33, 8.55, 8.41], [1.25, 8.63, 5.48], [6.75, 2.89, 0.73], [2.6, 8.0, 8.12], [7.99, 0.49, 1.19], [9.02, 0.56, 9.19], [9.47, 1.37, 6.2], [8.29, 3.65, 4.74], [10.44, 0.01, 1.64], [10.36, 4.63, 9.46], [2.74, 10.22, 3.61], [9.57, 2.98, 0.58], [4.3, 9.5, 9.43], [7.34, 5.91, 5.0], [6.51, 4.11, 6.72], [8.25, 6.62, 9.92], [7.55, 8.94, 0.25], [5.05, 10.38, 4.64], [5.18, 5.01, 1.26], [4.04, 2.77, 2.17], [3.61, 6.21, 10.02], [0.12, 0.04, 4.29], [9.12, 5.01, 6.78], [8.96, 9.55, 5.91], [2.39, 4.01, 4.02]], "Si": [[0.11, 3.64, 10.64], [10.15, 1.4, 4.77], [9.06, 0.23, 2.39], [6.46, 4.15, 1.65], [6.22, 8.67, 7.23], [7.19, 7.79, 9.89], [2.74, 9.34, 5.05], [6.78, 10.31, 0.55], [7.82, 4.66, 5.99], [6.35, 3.39, 8.17], [4.01, 4.84, 9.22], [0.99, 3.39, 3.47]]}}, "density": {"method": "The volume that VASP's r²SCAN+rVV10 gave after the learned potential's quench.", "known_error": "It was 4% from the measured density (root mean square) in 45 oxide glasses and dense films.", "g_per_cm3": 5.73}, "thermal_conductivity": {"method": "Calculated by the harmonic theory of Allen and Feldman, in r²SCAN+rVV10 without spin, by our plane-wave PAW DFT code. That relaxed the cell's atoms again at its volume, to 0.003 eV/Å, and found its force constants by perturbation theory, at 500 eV and Γ. They were interpolated to 4×4×4 wavevectors, with the long-ranged forces of the Born charges. A mode's diffusivity sums its couplings to the others by the heat flux, and we gave that sum's delta function a Gaussian's standard deviation of 1.3 meV, which is four spacings of the lower half of the modes. The modes have Bose–Einstein statistics, and the structure is frozen at every temperature. Anharmonicity, the long free paths of sound waves, any electrons' heat and a film's interfaces are left out.", "known_error": "It usually reads low, and it failed its check on films. For about 55 bulk oxide glasses at room temperature, it gave a median 0.8 of the measured value, and 0.65 to 1.1 for eight in ten. About a quarter of those were measured as diffusivities, which we multiplied by our own heat capacities. For 19 oxide and nitride films the median was 0.8 too, but that range was 0.5 to 1.6, and it predicted the changes between one laboratory's films no better than assuming none. In–Zn and In–Ga–Zn oxides read 0.45 to 0.75, and no oxide of Hf or Zr could be checked. Other temperatures are nearly unchecked, and the cold values can be much lower still, as Si₃N₄'s was at 100 K.", "at_300_k_w_per_m_k": 0.716, "along_x_y_and_z_at_300_k_w_per_m_k": [0.737, 0.725, 0.685], "by_temperature_w_per_m_k": {"100 K": 0.328, "150 K": 0.468, "200 K": 0.575, "250 K": 0.655, "300 K": 0.716, "400 K": 0.796, "500 K": 0.844, "600 K": 0.874}}, "dielectric_response": {"method": "Perturbation theory in r²SCAN+rVV10 by our DFT code, on a shifted 2×2×2 mesh, with the ions' part from the harmonic modes at Γ. One soft mode can dominate that part in a cell.", "known_error": "These weren't themselves checked against measurements. In 356 oxide cells both constants were a median 2% above those of a method in VASP, whose static constant erred by about 25% against measured oxides. That one was 1.6 to 1.8 times too high for five of nine films with much La or Zr, and only 0.4 to 0.6 of the four highest measured constants, those of Nb₂O₅, SrTa₂O₆, LaLuO₃ and a bismuth borate.", "electronic_dielectric_constant": 3.27, "static_dielectric_constant": 10.8, "mean_born_charges_e": {"Al": 2.96, "Hf": 4.66, "O": -2.04, "Si": 3.41}}, "run_times": ["r²SCAN+rVV10 relaxation, perturbation theory with a field and Allen–Feldman sums in our DFT code (101 atoms): 608 s on 16 vCPUs (AMD EPYC)."]}